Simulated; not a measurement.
{"formula": "CaAuZnGa2", "space_group": "Imm2", "property": "plasma frequency and Fermi velocity", "method": {"name": "r²SCAN", "program": "The DFT code and BoltzTraP2 26.3.1", "known_error": "In our tests on 28 metals, its plasma frequencies missed the measured ones by 13% in the median and were mostly too high, most of all in the magnets Fe and FeSn, at 1.7 and 2.6 times the measured."}, "notes": ["BoltzTraP2 interpolated the bands from 941 irreducible k-points. The sums over the Fermi surface are at 300 K, without spin–orbit coupling. The plasma frequency is Drude's, unscreened. All electrons are taken to have one mean free path λ, which isn't calculated. Correlations that make electrons heavier are left out."], "values": {"plasma_frequency_eV": 6.15, "rms_fermi_velocity_1e5_m_per_s": 8.89, "resistivity_times_mean_free_path_1e-16_ohm_m2": 12.0, "lowest_plasma_frequency_eV": 5.85, "highest_plasma_frequency_eV": 6.49, "resistivity_times_mean_free_path_along_best_axis_1e-16_ohm_m2": 11.7, "resistivity_times_mean_free_path_along_worst_axis_1e-16_ohm_m2": 12.2}, "structure": {"cell": {"a": 4.151, "b": 4.219, "c": 11.171}, "sites": [["Ca", "2a", 0, 0, 0], ["Au", "2a", 0, 0, 0.3893], ["Zn", "2b", 0, 0.5, 0.7438], ["Ga", "2a", 0, 0, 0.6152], ["Ga", "2b", 0, 0.5, 0.2506]], "relaxed_in": "r²SCAN", "starting_structure": "a calculated one from the Alexandria database"}, "ground_state": {"method": "r²SCAN", "program": "dft", "energy_above_hull_meV_per_atom": 4, "magnetic_order": "none"}, "notes_on_the_results": {"notes": ["The plasma frequency is 6.49 eV along c, 6.09 along b and 5.85 along a, with a root mean square of 6.15. On their own k-mesh, these sums have 0.36 states per eV and atom at the Fermi level.", "The resistivity times λ is 11.7 × 10⁻¹⁶ Ω m² along b, 12.0 along a and 12.2 along c, with a harmonic mean of 12.0."]}, "run_times": {"this_property": ["r²SCAN single point with band energies, 4 runs (5 atoms, 480 k-points): from 19 s (bands at 331 k-points) to 37 s (bands at 320 k-points) on 4 vCPUs (AMD EPYC), summing to 1.8 min.", "r²SCAN single point with band energies (5 atoms, 480 k-points, bands at 941 k-points): 14 s on 16 vCPUs (AMD EPYC).", "BoltzTraP2, band interpolation and Boltzmann transport, 3 runs (5 atoms, 4 bands): from 11 s (152 irreducible k-points) to 17 s (331 irreducible k-points) on 4 vCPUs (Intel Xeon), summing to 42 s.", "Together these used 14 vCPU-minutes."]}}